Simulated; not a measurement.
{"property": "core-level binding energies and their shifts (XPS)", "molecule": "SiHCl3", "molecule_name": "trichlorosilane", "structure_from": "One conformer of a single free molecule, which r²SCAN+rVV10 in our DFT code relaxed from the learned potential OrbMol's. Some such vapours are largely dimers, and some of these compounds may never have been made.", "series": ["Core levels of the chlorosilanes, as free molecules, changing the number of Cl"], "definition": "A binding energy is the energy that takes one electron out of that atom's core shell, with the other electrons relaxed and the nuclei held, as in the main line of an X-ray photoelectron spectrum (XPS). It counts from the vacuum level. A shift is this line less the other, so that a positive one is a higher binding energy. Its initial-state part is the change in the depth of the shell's Kohn–Sham level without a hole, and its final-state part is the rest, which is negative where the hole is better screened. Satellites, multiplets and vibrations are left out.", "method": "Plane-wave PAW DFT in VASP 6.6.1, in r²SCAN, HSE06, RPBE and PBEsol, all on that one structure, with a cutoff of 450 eV, real-space projectors, Gaussian smearing of 0.05 eV and a cube 14 Å wide, with the Coulomb kernel cut off. The PAW files are Si_GW, H and Cl_GW. Each energy is the difference of two self-consistent total energies, with and without the hole (ΔSCF). The hole is spherical and has no spin, and the rest of the core is frozen. The runs have no spin. The electron leaves the molecule. With a hole the bands' fillings are held, with few or no empty bands, so VASP's warnings of too few bands and of their order are expected. The energy is minimised until a step gains under 3 meV, or for at most 40 steps (twice, if those still gain over 30), in PBEsol from the ground state's orbitals, and then in each other functional from the last one's. That aims at the state which grows out of the ground state, though where the hole pulls an empty level down, electrons can drift into it. Charges are Bader's, from critic2, and count the hole's own. They're only a rough guide to a shift, since a hole makes its atom's basin swell, and the border between two atoms of one element moves easily.", "scale": "The calculation gives only differences, so each functional is made to match one measured line of each element, which no shift depends on: Si 2p3/2 at 107.1 eV in SiH4 gas (our estimate from the 107.3 eV that Ozaki et al., 2016 give for Si 2p, which we take for the doublet's centre); Cl 2p3/2 at 207.39 eV in HCl gas (as given by Beach, 1985).", "known_errors": "Our lab check was on free molecules. r²SCAN missed 90 measured shifts between two gases or two atoms of one by 0.14 eV on average, or 7% of their mean size (HSE06 by 0.16 eV, RPBE by 0.21 eV and PBEsol by 0.17 eV), and by 0.8 at most, and had the right sign in 86 of the 86 of 0.2 eV or more. That met our own marks. On the molecules by which we chose the PAW files, r²SCAN's shifts differed on average from those of all-electron PySCF, whose whole core relaxes, by 0.18 eV for Si (7%; 6 molecules; 0.11 eV in the final-state part alone) and 0.09 eV for Cl (3%; 7 molecules; 0.03 eV in the final-state part alone). A line also depends on its structure: bonds 0.02 Å shorter moved one molecule's Hf 4f by 0.22 eV.", "second_code": "PySCF repeated the shifts on the same structures, also with a spherical hole that has no spin, but always in the line's own shell, and with the whole core relaxed. Its r²SCAN has all electrons, scalar relativity (X2C), and Dyall's triple-zeta basis, with its core functions on the hole's atom. That missed 84 of our check's measured shifts by 0.14 eV on average, or 7%, where VASP's r²SCAN missed them by 0.13. Its CCSD(T) correlates the valence of a Hartree–Fock state, in which our own script holds the hole as a fixed potential. It has no relativity, and def2-TZVP, which is uncontracted on the hole's atom. That missed 59 of our check's measured shifts by 0.07 eV on average, or 3%, where VASP's r²SCAN missed them by 0.10.", "lines": [{"line": "Si 2p3/2", "atom": "Si1", "which_is": "Si bonded to H and 3 Cl", "atoms_like_it_with_itself": 1, "bond_lengths_ang": {"H": [1.47], "Cl": [2.03, 2.03, 2.03]}, "binding_energy_eV": {"r²SCAN": 109.55, "HSE06": 109.61, "RPBE": 109.32, "PBEsol": 109.38}, "shifts": [{"from": "free SiH4's Si bonded to 4 H", "eV": {"r²SCAN": 2.45, "HSE06": 2.51, "RPBE": 2.22, "PBEsol": 2.28}, "initial-state_part_in_r²SCAN_eV": 2.94, "final-state_part_in_r²SCAN_eV": -0.49}], "that_shift_in_PySCF": {"eV": {"r²SCAN": 2.27, "CCSD(T)": 2.36}}, "in_r²SCAN": {"bader_charge_without_and_with_the_hole_e": [2.84, 2.21]}}, {"line": "Cl 2p3/2", "atom": "Cl2", "which_is": "Cl bonded to Si", "atoms_like_it_with_itself": 3, "bond_lengths_ang": {"Si": [2.03]}, "binding_energy_eV": {"r²SCAN": 206.6, "HSE06": 206.6, "RPBE": 206.51, "PBEsol": 206.59}, "shifts": [{"from": "free HCl's Cl bonded to H", "eV": {"r²SCAN": -0.79, "HSE06": -0.79, "RPBE": -0.88, "PBEsol": -0.8}, "initial-state_part_in_r²SCAN_eV": 0.25, "final-state_part_in_r²SCAN_eV": -1.04}], "that_shift_in_PySCF": {"eV": {"r²SCAN": -0.76, "CCSD(T)": -0.71}}, "in_r²SCAN": {"bader_charge_without_and_with_the_hole_e": [-0.74, 0.05]}}], "agreement_of_the_functionals": {"shifts_whose_sign_they_agree_on": 2, "shifts_whose_sign_they_disagree_on": 0, "their_mean_span": "0.19 eV, or 12% of the shifts' mean size"}, "structure": {"about": "In Å. The atoms with lines are numbered.", "atoms": ["Si1 0.00 0.00 0.00", "Cl2 -0.90 1.70 0.66", "H 1.41 0.28 -0.30", "Cl -0.93 -0.65 -1.68", "Cl -0.11 -1.43 1.44"]}, "run_times": ["a molecule's ground state and core hole in PySCF, in r²SCAN, 2 runs (5 atoms): 42 to 43 s each on 16 vCPUs (AMD EPYC, Intel Xeon).", "a molecule's ground state and core hole in PySCF, in CCSD(T), 2 runs (5 atoms): 114 to 159 s each on 16 vCPUs (Intel Xeon)."]}